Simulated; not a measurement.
{"formula": "CaHfSi2O7", "space_group": "C2", "property": "phonon spectrum", "method": {"name": "harmonic phonons by finite displacements in r²SCAN", "program": "The DFT code for the forces and phonopy 4.13 for the dynamical matrices, with our own scripts for the force constants, their interpolation and the sums", "known_error": "In our tests of r²SCAN on insulators without moments, the highest optical frequency at Γ, without any longitudinal shift, was typically 1.3% from the measured one (91 crystals) and the entropy at 298 K 1.2% (62), with nine in ten within about 6 and 4%, but one soft polar mode was 30% too low. Those tests had phonopy's usual interpolation, and not this one, which hasn't been tested against measurement. It's least sure for the softest sound waves, which it can make too stiff or too soft, and so for the displacements, above all in layers, chains or molecules."}, "notes": ["The force constants are from frozen waves at 6 distinct wavevectors, on a superlattice that is at least 9 Å across.", "The LO–TO splitting is from Born charges and ε∞ found by perturbation theory with r²SCAN.", "The optical frequencies at Γ are without the shift of the longitudinal modes.", "On a superlattice under 10 Å across the displacements may be off by 5% or more, since it has few of the long waves on which they rest.", "The sums over the modes are given whether or not the crystal survives to each temperature, and leave out anharmonicity and thermal expansion.", "An instability between the calculated wavevectors could be missed, as could a weak one to a uniform strain.", "The Debye temperature is that of a Debye spectrum with the same mean frequency, and can lie far from the usual one, which rests on the sound waves.", "Wavevectors q are in the reciprocal axes of the conventional cell. After ≡ comes the shortest equivalent one.", "The values leave out spin–orbit coupling.", "The remaining notes are on the crystal's structure and ground state.", "The gap in r²SCAN is typically 20 to 30% too narrow, by our tests."], "values": {"has_imaginary_modes": false, "highest_frequency_cm-1": 1097, "optical_frequencies_at_gamma_cm-1": [74, 145, 153, 183, 199, 210, 216, 229, 274, 305, 340, 364, 371, 380, 406, 439, 460, 488, 499, 533, 553, 575, 677, 868, 898, 921, 926, 946, 978, 1032], "highest_longitudinal_frequency_at_gamma_cm-1": 1097, "frequencies_at_zone_boundary_cm-1": {"q = (1/2, 1/2, 0)": [62, 72, 118, 143, 150, 169, 176, 198, 217, 231, 261, 276, 295, 337, 350, 373, 390, 419, 455, 457, 491, 495, 546, 562, 595, 680, 878, 910, 916, 946, 970, 1010, 1081], "q = (1, 0, 0) ≡ (0, 1, 0)": [63, 95, 140, 147, 156, 165, 184, 212, 239, 248, 259, 285, 289, 352, 352, 375, 385, 412, 430, 463, 485, 485, 531, 549, 573, 709, 873, 882, 942, 946, 966, 1041, 1056], "q = (1/2, 1/2, 1/2)": [65, 96, 108, 141, 148, 170, 178, 195, 210, 248, 254, 292, 299, 317, 337, 351, 382, 425, 440, 463, 495, 516, 532, 569, 583, 674, 864, 899, 926, 940, 962, 1040, 1051], "q = (1, 0, 1/2) ≡ (0, 1, 1/2)": [84, 87, 97, 114, 143, 143, 187, 201, 203, 233, 247, 290, 319, 322, 337, 338, 378, 403, 435, 478, 482, 502, 532, 569, 581, 699, 875, 895, 937, 951, 952, 1014, 1042], "q = (0, 0, 1/2)": [90, 112, 124, 139, 159, 166, 182, 196, 231, 245, 269, 293, 305, 328, 337, 358, 386, 429, 435, 456, 488, 503, 522, 538, 604, 677, 896, 902, 908, 935, 950, 1030, 1095]}, "dispersion_cm-1": {"(ζ, 0, 0)": {"ζ = 0": [0, 0, 0, 86, 145, 153, 183, 203, 212, 216, 247, 291, 305, 340, 369, 371, 381, 417, 439, 488, 496, 510, 533, 553, 632, 677, 877, 898, 922, 946, 978, 979, 1097], "ζ = 1/2*": [80, 94, 109, 127, 153, 169, 185, 199, 209, 230, 231, 279, 312, 342, 362, 371, 383, 421, 448, 470, 489, 497, 525, 568, 594, 687, 884, 893, 922, 951, 965, 1010, 1081], "ζ = 1": [63, 95, 140, 147, 156, 165, 184, 212, 239, 248, 259, 285, 289, 352, 352, 375, 385, 412, 430, 463, 485, 485, 531, 549, 573, 709, 873, 882, 942, 946, 966, 1041, 1056]}, "(0, ζ, 0)": {"ζ = 0": [0, 0, 0, 74, 145, 153, 184, 199, 210, 229, 238, 274, 307, 361, 364, 380, 406, 407, 441, 460, 489, 499, 547, 569, 575, 685, 868, 921, 926, 943, 977, 1032, 1049], "ζ = 1/2*": [54, 65, 101, 107, 160, 166, 196, 201, 218, 230, 245, 283, 296, 354, 359, 379, 394, 406, 437, 463, 488, 494, 539, 562, 571, 698, 870, 902, 935, 944, 972, 1037, 1051], "ζ = 1": [63, 95, 140, 147, 156, 165, 184, 212, 239, 248, 259, 285, 289, 352, 352, 375, 385, 412, 430, 463, 485, 485, 531, 549, 573, 709, 873, 882, 942, 946, 966, 1041, 1056]}, "(0, 0, ζ)": {"ζ = 0": [0, 0, 0, 84, 148, 153, 183, 202, 212, 216, 229, 305, 340, 362, 371, 374, 380, 406, 439, 461, 488, 503, 533, 553, 575, 677, 879, 898, 921, 946, 978, 1027, 1085], "ζ = 1/4*": [67, 80, 96, 123, 138, 159, 184, 200, 221, 228, 238, 303, 338, 343, 356, 360, 395, 398, 443, 458, 489, 509, 528, 537, 593, 677, 886, 899, 917, 942, 962, 1030, 1091], "ζ = 1/2": [90, 112, 124, 139, 159, 166, 182, 196, 231, 245, 269, 293, 305, 328, 337, 358, 386, 429, 435, 456, 488, 503, 522, 538, 604, 677, 896, 902, 908, 935, 950, 1030, 1095]}}, "density_of_states": {"bin_width_cm-1": 100, "percent_of_modes": [6, 17, 14, 15, 13, 11, 3, 0, 4, 11, 6]}, "mean_frequency_cm-1": 461, "mean_frequency_by_element_cm-1": {"Ca": 216, "Hf": 164, "Si": 593, "O": 500}, "debye_temperature_of_the_mean_frequency_K": 883, "widest_gap_cm-1": 154, "branch_groups": [{"branches": 25, "range_cm-1": [0, 636], "kinetic_energy_percent": {"O": 62, "Si": 14, "Ca": 12, "Hf": 12}}, {"branches": 1, "range_cm-1": [665, 709], "kinetic_energy_percent": {"Si": 52, "O": 48}}, {"branches": 7, "range_cm-1": [863, 1097], "kinetic_energy_percent": {"O": 71, "Si": 28}}], "zero_point_energy_meV_per_atom": 85.6, "vibrational_free_energy_meV_per_atom": {"50 K": 86, "100 K": 84, "200 K": 77, "298 K": 63, "600 K": -11, "1000 K": -163}, "vibrational_entropy_J_per_K_mol_atoms": {"50 K": 1.0, "100 K": 3.9, "200 K": 10.5, "298 K": 16.4, "600 K": 30.2, "1000 K": 41.9}, "isochoric_heat_capacity_J_per_K_mol_atoms": {"50 K": 2.3, "100 K": 6.5, "200 K": 12.9, "298 K": 16.8, "600 K": 21.9, "1000 K": 23.7}, "isochoric_specific_heat_at_298_K_J_per_g_K": 0.478, "mean_on_site_force_constant_N_per_m": {"Ca": 145, "Hf": 408, "Si": 726, "O": 315}, "rms_displacement_along_one_axis_at_298_K_Å": {"Ca": 0.103, "Hf": 0.058, "Si": 0.062, "O": 0.086}, "rms_displacement_along_one_axis_at_0_K_Å": {"Ca": 0.052, "Hf": 0.028, "Si": 0.04, "O": 0.056}, "rms_displacement_by_axis_at_298_K_Å": {"Ca": {"a": 0.102, "b": 0.071, "c": 0.138}, "Hf": {"a": 0.059, "b": 0.057, "c": 0.059}, "Si": {"a": 0.06, "b": 0.065, "c": 0.061}, "O": {"a": 0.085, "b": 0.084, "c": 0.088}}}, "structure": {"cell": {"a": 6.847, "b": 8.626, "c": 4.679, "beta": 101.55}, "sites": [["Ca", "2a", 0, 0, 0], ["Hf", "2a", 0, 0.6081, 0], ["Si", "4c", 0.2127, 0.2841, 0.4188], ["O", "2b", 0, 0.2288, 0.5], ["O", "4c", 0.1249, 0.7915, 0.2793], ["O", "4c", 0.1874, 0.4464, 0.2377], ["O", "4c", 0.2336, 0.6452, 0.7883]], "relaxed_in": "r²SCAN", "starting_structure": "a calculated one from the Open Quantum Materials Database"}, "ground_state": {"method": "r²SCAN", "program": "dft", "energy_above_hull_meV_per_atom": 1, "magnetic_order": "none"}, "notes_on_the_results": {"notes": ["For the interpolation, each force constant, apart from the dipoles' part, which is summed by Ewald's method, is shared among its pair's periodic images, with weights that fall as the seventh power of their distance, and the shares are then adjusted to meet Born and Huang's conditions of rotational invariance and zero stress. That leaves the modes at the superlattice's own wavevectors as they were calculated.", "The zone's boundary is listed only where a wave doubles the cell. The softest mode there has 57% of its kinetic energy on Hf and 26% on O.", "The dispersion's lines are in the reciprocal axes of the conventional cell, and run from Γ up to the wave that doubles the primitive cell. A point with * is interpolated, which is least sure for the lowest branches, and can make a real mode imaginary, or an imaginary one real. At ζ = 0 the longitudinal modes have their shift for that direction. On a superlattice under 10 Å across, a low mode with * can be off by half or more, as one was in our test of HfVGe."]}, "run_times": {"this_property": ["r²SCAN single point, 155 runs: from 13 s (11 atoms, 96 k-points) to 40 s (22 atoms, 48 k-points) on 4 vCPUs (AMD EPYC), summing to 69 min.", "r²SCAN DFPT permittivity and Born charges with their ground state (11 atoms, 75 k-points, further k-points of its own for the field's response): 10 s on 16 vCPUs (AMD EPYC).", "phonopy, phonon spectrum and thermal properties from given force constants (11 atoms): 4 s on 4 vCPUs (AMD EPYC).", "phonopy, phonon spectrum and thermal properties from given force constants (11 atoms): 22 s on 1 vCPU (Intel Xeon).", "phonopy, phonon density of states from given force constants (11 atoms): 9 s on 1 vCPU (Intel Xeon).", "phonopy, phonon dispersion from given force constants (11 atoms): 1 s on 1 vCPU (Intel Xeon).", "Together these used 4.7 vCPU-hours."]}}